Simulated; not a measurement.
{"formula": "CuTa2O6", "space_group": "Immm", "property": "effective masses", "method": {"name": "r²SCAN without spin–orbit coupling or phonons, as the bare bands' conductivity masses, averaged over each edge's carriers at 300 K", "program": "The DFT code and BoltzTraP2 26.3.1", "known_error": "We have no test on magnets, whose masses depend strongly on the functional."}, "notes": ["A carrier's mass is the harmonic mean over directions.", "The distance to the next band is the least at one k-point, among the states within 0.1 eV of the edge.", "The moments are held in their order, which a real crystal may have lost at 300 K. Another order, even of nearly the same energy, can halve or double a heavy mass.", "The remaining notes are on the crystal's structure and ground state.", "r²SCAN can choose the wrong magnetic order, or give one to a crystal that really has none."], "caution": "Some of these results are doubtful; see the notes after them.", "values": {"electron_mass_mₑ": 1.6, "electron_masses_by_direction_mₑ": {"along a": 1.0, "along b": 1.5, "along c": 3.2}, "electron_density_of_states_mass_mₑ": 2.0, "effective_density_of_conduction_states_at_300_K_per_cm3": 7.3e+19, "distance_to_the_next_conduction_band_of_its_spin_eV": 0.09, "hole_mass_mₑ": 2.6, "hole_masses_by_direction_mₑ": {"along a": 1.2, "along b": 3.8, "along c": 12}, "hole_density_of_states_mass_mₑ": 3.7, "effective_density_of_valence_states_at_300_K_per_cm3": 1.8e+20, "distance_to_the_next_valence_band_of_its_spin_eV": 0.0}, "structure": {"cell": {"a": 7.452, "b": 7.548, "c": 7.563}, "sites": [["Cu", "2a", 0, 0, 0], ["Cu", "2c", 0.5, 0.5, 0], ["Ta", "8k", 0.25, 0.25, 0.25], ["O", "8l", 0, 0.3039, 0.206], ["O", "8m", 0.1922, 0, 0.1775], ["O", "8n", 0.313, 0.316, 0]], "relaxed_in": "r²SCAN", "starting_structure": "a calculated one from the Materials Project"}, "ground_state": {"method": "r²SCAN", "program": "dft", "energy_above_hull_meV_per_atom": 20, "magnetic_order": "antiferromagnetic"}, "notes_on_the_results": {"notes": ["The gap of these bands, 1.29 eV, is well under HSE06's, 3.35, but HSE06 can overstate the gaps of such compounds, so either may be the nearer.", "The magnetic cell is twice as large as the crystal's primitive cell. That folds the bands, so the next band can be the same one, brought from another wavevector.", "The remaining notes are on the crystal's structure and ground state.", "Another structure of this formula, one from OQMD in space group Pmmm, lies 17 meV per atom below the crystal.", "Without a U, the gap in r²SCAN of a compound with moments on an open d shell can be several times too narrow."]}, "run_times": {"this_property": ["r²SCAN single point with band energies, 7 runs (36 atoms, 96 k-points, spin-polarised): from 38 s (bands at 35 k-points) to 2.2 min (bands at 194 k-points) on 16 vCPUs (AMD EPYC), summing to 11 min.", "BoltzTraP2, band interpolation and Boltzmann transport (36 atoms, 14 bands, 436 irreducible k-points): 6 s on 4 vCPUs (AMD EPYC).", "Together these used 3.0 vCPU-hours."]}}